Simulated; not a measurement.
{"formula": "La2YGe2", "space_group": "C2/m", "property": "electric field gradients and quadrupole couplings", "method": {"name": "r²SCAN", "program": "dft", "known_error": "These runs use the DFT code's usual PAW data, as the ground state did."}, "notes": ["The gradients are for atoms at rest. Vzz is the tensor's principal value of largest size. A coupling is the size of eQVzz/h, for the isotope's tabulated quadrupole moment Q (Stone, IAEA, INDC(NDS)-0833, 2021). A site's number counts its element's sites in the structure's order.", "The gradients are those of the magnetic state, whose order, uneven filling of the orbitals or slight distortion can give a site a gradient or an asymmetry that the structure's symmetry forbids. Where it makes a site's atoms differ, the largest is given. An NQR line leaves out the hyperfine field of that order, which would split it.", "The remaining notes are on the crystal's structure and ground state.", "r²SCAN can give a metal moments that are too large, or that the real one lacks, and can choose the wrong order."], "caution": "Some of these results are doubtful; see the notes after them.", "values": {"sites": {"La1": {"Vzz_1e21_V_per_m2": 9.91, "asymmetry": 0.34, "Vzz_axis": "at 87° to its shortest bond (to Ge)", "isotope": "139La", "quadrupole_coupling_size_MHz": 49.3, "highest_NQR_line_MHz": 10.5}, "La2": {"Vzz_1e21_V_per_m2": 5.19, "asymmetry": 0.27, "Vzz_axis": "at 86° to its shortest bond (to Ge)", "isotope": "139La", "quadrupole_coupling_size_MHz": 25.9, "highest_NQR_line_MHz": 5.5}, "Y": {"Vzz_1e21_V_per_m2": -4.81, "asymmetry": 0.25}, "Ge1": {"Vzz_1e21_V_per_m2": 10.5, "asymmetry": 0.49, "isotope": "73Ge", "quadrupole_coupling_size_MHz": 49.9, "highest_NQR_line_MHz": 8.15}, "Ge2": {"Vzz_1e21_V_per_m2": 10.7, "asymmetry": 0.23, "isotope": "73Ge", "quadrupole_coupling_size_MHz": 50.6, "highest_NQR_line_MHz": 8.39}}}, "structure": {"cell": {"a": 12.872, "b": 4.457, "c": 11.248, "beta": 118.38}, "sites": [["La", "4i", 0.0196, 0, 0.1875], ["La", "4i", 0.1766, 0, 0.5961], ["Y", "4i", 0.2789, 0, 0.1305], ["Ge", "4i", 0.3838, 0, 0.9428], ["Ge", "4i", 0.4896, 0, 0.6113]], "relaxed_in": "r²SCAN", "starting_structure": "a calculated one from the Alexandria database"}, "ground_state": {"method": "r²SCAN", "program": "dft", "energy_above_hull_meV_per_atom": 96, "magnetic_order": "antiferromagnetic"}, "notes_on_the_results": {"notes": ["At Y, Ge1 and Ge2, a coarser mesh of k-points may change the gradient by up to a quarter, or by 0.04 × 10²¹ V/m² where it is small.", "The remaining notes are on the crystal's structure and ground state.", "Another structure of this formula, one from Alexandria in space group P4/mbm, lies 57 meV per atom below the crystal."]}, "run_times": {"this_property": ["r²SCAN single point with electric field gradients (20 atoms, 405 k-points, spin-polarised): 6.2 min on 16 vCPUs (Intel Xeon).", "r²SCAN single point with electric field gradients on a coarser k-mesh as a check (20 atoms, 192 k-points, spin-polarised): 87 s on 16 vCPUs (Intel Xeon).", "Together these used 2.0 vCPU-hours."]}}